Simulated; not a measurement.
{"formula": "MgGa2SiAs4", "space_group": "I-42m", "property": "point defect", "of": {"defect": "Mg vacancy"}, "method": {"name": "r²SCAN supercell at one k-point, searched from several starting structures in PBEsol, corrected for its size, and set against HSE06's band edges", "program": "VASP 6.6.1, with our DFT code for the band edges and the permittivity, and pydefect 0.10.1 for the correction", "known_error": "This sort of defect wasn't checked systematically, but donors' levels deeper than 0.1 eV were 0.4 eV from measured ones on average, and anion vacancies' 0.6 eV, and localised holes were up to 0.8 eV too deep; formation energies were 0.5 eV off for Schottky and Frenkel pairs, nearly all in halides, and a like calculation of neutral oxygen vacancies was 0.8 eV off."}, "notes": ["At a charge of 0 or above, the vacancy's holes can bond the anions around it in many ways. So further starting structures brought those anions together, or moved one towards the empty site. The most promising new structures, if any, were also relaxed in r²SCAN, and count where it finds them clearly lower. A still lower one isn't ruled out.", "The remaining notes are on the crystal's structure and ground state.", "The gap in r²SCAN is typically 20 to 30% too narrow, by our tests."], "caution": "Some of these results are doubtful; see the notes after them.", "values": {"host_band_gap_eV": 1.55, "stable_charges": null, "transition_levels": [{"charges": "0/-1", "above_valence_band_eV": null, "below_conduction_band_eV": null}, {"charges": "-1/-2", "above_valence_band_eV": 0.75, "below_conduction_band_eV": 0.8}], "formation_energy_with_fermi_level_at_valence_band_top_eV": {"0": null, "-1": 2.43, "-2": 3.18}, "formation_energy_with_fermi_level_in_mid_gap_eV": 1.63, "growth_for_these_energies": {"favours_the_defect": "most", "chemical_potentials_from_elements_at_0_K_eV": {"Mg": -1.35}, "in_equilibrium_with": ["the phases into which the crystal would decompose, in its place", "solid MgSiAs₂ from the Materials Project", "solid SiAs₂ from the Materials Project"]}, "opposite_growth": {"chemical_potentials_from_elements_at_0_K_eV": {"Mg": -1.14}, "in_equilibrium_with": ["the phases into which the crystal would decompose, in its place", "elemental Si", "solid MgSiAs₂ from the Materials Project", "solid Mg₃As₂ from the Materials Project"], "adds_to_formation_energy_eV": 0.2}, "unpaired_electrons": {"-1": 1, "-2": 0}}, "structure": {"cell": {"a": 5.769, "c": 11.111}, "sites": [["Mg", "2a", 0, 0, 0], ["Ga", "4d", 0, 0.5, 0.25], ["Si", "2b", 0, 0, 0.5], ["As", "8i", 0.2341, 0.2341, 0.3751]], "relaxed_in": "r²SCAN", "starting_structure": "a calculated one from the Alexandria database"}, "ground_state": {"method": "r²SCAN", "program": "our DFT code", "energy_above_hull_meV_per_atom": 14, "magnetic_order": "none"}, "notes_on_the_results": {"notes": ["Charges from +4 to −2 were calculated, in a supercell of 48 atoms whose images lie 10.7 Å apart. There, at one mean-value k-point, away from Γ, VASP relaxed 39 defect structures with PBEsol, and then, with r²SCAN, the best at each charge that the defect held. A relaxation stops, often at its first step in the second functional, once it is predicted to gain under 4 meV more in the first or 8 meV in the second, and that gain is counted. One that runs out of steps may have up to 50 meV left. The size correction (after Kumagai and Oba) uses a static permittivity of 12.5.", "Aligned by the mean electrostatic potential, HSE06's valence-band top lies 0.19 eV below r²SCAN's, and its conduction-band bottom 0.19 eV above r²SCAN's, whose gap is 1.18 eV with the supercell's settings. Unless it is said below, a deep level stays put while those edges move, so its depth changes by that edge's shift.", "The level (0/−1) isn't given: a further hole may well be held like the one before it, but this method can't show how deeply. At the level (−1/−2) the hole is localised on a single As (one with 2 Ga and 1 Si neighbours), though it is at the point of spreading. Its energy is taken from the orbital that it empties, in the distorted cell with that orbital filled, since r²SCAN would spread it out, and moves with the valence-band top from r²SCAN to HSE06. In our tests holes that spread this far over their neighbours came out 0.2 to 0.3 eV too deep in a cell of the usual size.", "At a charge of −2, its 4 nearest As (at first 2.58 Å away) move about 0.25 Å inwards. At a charge of +3, with one unpaired electron and 45% of the atoms' spin on one Si, one As atom nearby moves 2.4 Å, into the empty site, and then has 3 As at 2.50 to 2.54 Å. At a charge of +4, one As atom nearby moves 2.4 Å, into the empty site, and then has 3 As at 2.49 to 2.53 Å. At a charge of −1 the defect has the localised hole. 40% of its orbital is on one As, with 10% on another As nearby. The first As's bond to Si, of 2.36 Å, lengthens by 0.01 Å, and its 2 bonds to Ga, of 2.47 Å, lengthen by 0.03 Å. The As moves 0.22 Å relative to those neighbours.", "At a charge of +2 it or the atoms near it can rearrange, but the best such structure that was found misses being stable by 0.02 eV where it comes nearest: one As atom nearby moves 1.6 Å towards the site, and then has 2 As at 2.59 Å and 1 Si at 2.65 Å.", "These energies put the crystal 14 meV per atom above its competing phases of other formulas, which is within the functional's error, so it is taken as level with them, which narrows the chemical potentials' range or fixes them.", "The following capture's numbers are only for information, and aren't settled, since the carrier is loosely trapped, and in GaN such a one's emission came out 0.8 eV too low. At a charge of −1 the defect can capture an electron from the conduction-band bottom, which frees 0.81 eV. The atoms then move, by 2.7 amu^½ Å in mass-weighted distance, and give 0.28 eV to phonons, so the emission peaks at 0.52 eV. Of that relaxation, 0.07 eV is the correction for the cell's size, mostly for the ions' polarisation beyond it. The motion and its forces are only those within the cell. By the forces that set off that motion, the phonons' mean energy is 25 meV, and so the Huang–Rhys factor is 11. That makes the band 0.20 eV wide at half its height in the cold, and 0.29 eV at 300 K. The two states' parabolas cross 0.24 eV up, which is the classical barrier to capture without light. Any error in HSE06's gap passes into these energies.", "These further numbers aren't settled. A state at a charge of 0 isn't counted, since this method can't put a further, loosely held hole on the same footing as the trapped first one. If it is counted, then by r²SCAN's own states, at +4, +3, +2, +1, 0, −1 and −2, without the trapped one, the metastable (0/−1) lies 0.05 eV above the valence-band top, and (+2/−1) lies 0.18 eV above the valence-band top. A carrier in a wide orbital is counted from its band edge there, and moves with it from r²SCAN to HSE06. The energy of so spread a hole depends on the cell. At its one k-point, the perfect crystal's highest filled level lies 0.24 eV below the valence-band top.", "With the Fermi level at the valence-band top, Ga on Mg's site and a distant vacancy of Ga together cost 0.8 eV less, so there this vacancy may turn into such a pair. Whether a charge more positive than 0 is stable isn't known, since that turns on an energy that this method can't give.", "These numbers aren't settled, and are only for information. The charges that came out stable are +4, +3, −1 and −2. With the Fermi level at the valence-band top, the formation energy came out at 1.96 eV at a charge of +4, 2.03 eV at +3, 2.14 eV at +2 and 2.39 eV or less at 0. A bound isn't a run's energy, but that of the next charge with a weakly bound carrier added. Counted from the valence-band top, the runs put the level (+4/+3) at 0.07 eV and the level (+3/−1) at 0.10 eV.", "At a charge of +3 and +4 it has in effect become As on Mg's site beside a vacancy of As. No barrier to that change was calculated, so a plain vacancy may persist, with other levels. Only the nearest neighbours are listed, so longer bonds may be left out."]}, "run_times": {"this_property": ["Our DFT code, r²SCAN single point (8 atoms, 75 k-points): 7 s on 4 vCPUs (AMD EPYC).", "Our DFT code, HSE06 single point with band energies (8 atoms, 75 k-points, bands at 2 k-points): 46 s on 16 vCPUs (AMD EPYC).", "Our DFT code, r²SCAN single point with band energies (8 atoms, 5×5×5 k-mesh, bands at 4 k-points): 8 s on 4 vCPUs (AMD EPYC).", "Our DFT code, r²SCAN DFPT Γ-point phonons, permittivity and Born charges with their ground state (8 atoms, 147 k-points, 8×8×8 k-mesh for the density and further k-points of its own for the field's response): 46 s on 16 vCPUs (AMD EPYC).", "pydefect, finite-size charge corrections, 42 runs: 2 to 3 s each on 4 vCPUs (AMD EPYC), summing to 85 s.", "Its runs, timed or not, include those on the perfect crystal, and any on an element, but not those behind its hull of competing phases."]}}